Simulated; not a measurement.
{"formula": "Gd(OH)2Cl", "space_group": "P2_1/m", "property": "lattice thermal conductivity", "of": {"temperature_K": 600}, "method": {"name": "the phonons' Boltzmann equation with three-phonon, four-phonon and isotope scattering but none by spins, and wave-like tunnelling between branches, on forces from r²SCAN", "program": "The DFT code, phono3py 4.13 and FourPhonon 1.3, with our own scripts for the force constants", "known_error": "In our tests near 300 K, some in PBEsol, crystals that were too anharmonic for this method or had imaginary modes came out at 0.3 to 4 times the measured value."}, "notes": ["Wavevectors q are in the reciprocal axes of the conventional cell.", "The remaining notes are on the crystal's structure and ground state.", "The gap in r²SCAN is typically 20 to 30% too narrow, by our tests.", "r²SCAN can choose the wrong magnetic order, or give one to a crystal that really has none."], "caution": "Some of these results are doubtful; see the notes after them.", "values": {"conductivity_W_per_m_K": null}, "structure": {"cell": {"a": 6.163, "b": 3.747, "c": 6.72, "beta": 110.95}, "sites": [["Gd", "2e", 0.1983, 0.25, 0.3741], ["O", "2e", 0.0652, 0.25, 0.6629], ["O", "2e", 0.6016, 0.25, 0.4158], ["H", "2e", 0.181, 0.25, 0.805], ["H", "2e", 0.6164, 0.25, 0.2775], ["Cl", "2e", 0.7435, 0.25, 0.9369]], "relaxed_in": "r²SCAN", "starting_structure": "a measured one from the Crystallography Open Database"}, "ground_state": {"method": "r²SCAN", "program": "dft", "energy_above_hull_meV_per_atom": 0, "magnetic_order": "antiferromagnetic"}, "notes_on_the_results": {"notes": ["The conductivity isn't settled, since the calculation gives its phonons a mean width of 26.4% of their frequencies, counting none as over 100%, which is too wide for the method, whose limit is 8%. That width may be the method's error, since the crystal has stiff bonds, with phonons up to 3756 cm⁻¹, and where such bonds swing, as in a molecular ion, this method can overstate four-phonon scattering. Without four-phonon scattering, whose calculated rates are unsure once they are so high, the mean width would be 4.0%. The fitted force constants give no imaginary phonon.", "The solution itself came to 2.07 W/(m K), as a mean over directions. That and the figures below may be far off, and count as no values. In our tests, crystals that were too anharmonic mostly came out at 0.4 to 0.9 times their measured conductivities, but CuI at 4 times. The force constants were fitted to the forces in 58 randomly displaced supercells, with Born charges found by perturbation theory with PBEsol, on the crystal as relaxed in that.", "By direction, the solution came to 1.76 W/(m K) along a, 2.24 along b and 2.33 along c, and its principal values are 1.63, 2.24 and 2.33. The lowest lies 4° from the normal to b and c.", "The forces are those of the antiferromagnetic state that was calculated, at 0 K. Its spins then have less symmetry than the crystal, so the fit averages the force constants over their domains, and misses the harmonic forces by 0.7%. Heat that the spins carry is left out, and so is their scattering of phonons. That scattering would lower the lattice's part, above all where the spins are disordered. In our test at 300 K, MnF₂, MnO and MnTe, and NiO and Fe₂O₃ with a U, came out at 0.7 to 1.4 times their measured conductivities, but Cr₂O₃ at 3.4 times.", "The heat capacity is 2.82 MJ/(m³ K). In displacements as large as classical thermal motion's, the cubic forces are 26% of the harmonic ones. The strongest bonds set that figure, which says little of a loosely held atom. Over all the modes, most of which carry little heat, the phonons' widths are on average 26.4% of their frequencies, and would be 4.0% without four-phonon scattering. Four-phonon collisions make 31% of the scattering of those that carry the heat.", "Half of the heat is carried by phonons below 52 cm⁻¹, and nine tenths below 161, in a spectrum that reaches 3756 and whose widest gap runs from 823 to 3718. Half is carried by free paths of over 7.6 nm, in modes that hold 0.78% of the heat capacity. Half is carried by phonons that are faster than 2.5 km/s, and half by those that live longer than 2.9 ps. These medians follow whichever modes still carry the heat, so more scattering can raise them.", "By frequency, in steps of 50 cm⁻¹ from zero, the shares of the heat are 45, 30, 13, 4, 0, 1 and 2%, with 4% above 350. By branch, counted from the lowest at each wavevector, the first 6 carry 16, 27, 31, 3, 4 and 5%, and the other 30 together 14%.", "These are the 8 modes with the largest shares of the heat on this mesh of 637 wavevectors, each with its number of equivalent wavevectors, its frequency, speed and lifetime, and their joint share: branch 3 at q = (0, 1/13, 0), ×2, 36 cm⁻¹, 5.1 km/s, 17 ps, 5.8%; branch 1 at q = (0, 1/13, 1/7), ×4, 22 cm⁻¹, 3.1 km/s, 14 ps, 3.2%; branch 3 at q = (1/7, 0, −1/7), ×2, 38 cm⁻¹, 4.0 km/s, 12 ps, 2.8%; branch 2 at q = (0, 1/13, 0), ×2, 22 cm⁻¹, 3.1 km/s, 22 ps, 2.7%; branch 3 at q = (0, 0, 1/7), ×2, 32 cm⁻¹, 4.0 km/s, 11 ps, 2.4%; branch 3 at q = (1/7, 1/13, −1/7), ×4, 52 cm⁻¹, 4.4 km/s, 5.0 ps, 2.4%; branch 1 at q = (1/7, 0, −1/7), ×2, 21 cm⁻¹, 2.8 km/s, 17 ps, 2.0%; branch 3 at q = (1/7, 1/13, 0), ×4, 52 cm⁻¹, 4.6 km/s, 3.7 ps, 1.9%. The modes nearest Γ also stand for the longer waves that the mesh misses, so their shares, and those of the lowest frequencies, depend on the mesh. The four-phonon rates are sampled at random, so the lifetime and share of a mode that is scattered mostly that way can be far off.", "It would be 41% higher without four-phonon scattering, the same with one isotope of each element, and 1% lower by relaxation times, which treat every collision as resisting the flow. Tunnelling between modes gives 43% of it, or 0.89 W/(m K), which is left out of the shares of the heat above. Our own correction for the longest sound waves, which phono3py's mesh samples poorly, gives 9% of the conductivity. In grains of 100 nm, whose walls scatter every phonon, it is 1.88 W/(m K), or 91% as much. That includes 0.89 W/(m K) of tunnelling, which was calculated again with the walls' scattering added to the modes' widths. Of the heat in those grains, tunnelling aside, half is carried below 62 cm⁻¹ and nine tenths below 181, and the lowest three branches carry 70%. With tunnelling, the conductivity within such a grain is 1.62 W/(m K) along a, 1.95 along b and 2.18 along c. Tunnelling isn't calculated again for the mean values without four-phonon scattering and with one isotope of each element, but is held at 0.89 W/(m K).", "By the fitted force constants, the lowest optical mode at Γ is 93 cm⁻¹, moving the atoms mostly along a, with 82% of its kinetic energy on Cl and 15% on Gd; and the lowest mode of the waves that double the cell, at q = (0, 0, 1/2), is 27 cm⁻¹, moving the atoms mostly along a, with 82% of its kinetic energy on Gd and 15% on O. Under 40 cm⁻¹ the fit can be off by tens of cm⁻¹, and can hide a weak instability. A mode can be low because its atoms are heavy, so these shares needn't show which atom is held most loosely.", "At 600 K its phonons are strongly damped. Heat then also shifts their frequencies, which is left out, and can change the value by a third or more. The widths and the four-phonon share may be too high, and the conductivity too low, since the crystal has stiff bonds, with phonons up to 3756 cm⁻¹, and where such bonds swing, as in a molecular ion, this method can overstate four-phonon scattering. Hydrogen's zero-point motion is large, and its effect on the force constants is left out. In our test, r²SCAN gave LiH 1.5 times its measured conductivity, and NaH 3 times a pressed pellet's.", "A separate calculation of its harmonic spectrum, by frozen waves, found no imaginary mode at its own wavevectors."]}, "run_times": {"this_property": ["Drawing of randomly displaced supercells: 2 s on 4 vCPUs (AMD EPYC).", "r²SCAN single point, 62 runs (spin-polarised): from 11 s (72 atoms, 2 k-points) to 69 s (120 atoms, 9 k-points) on 16 vCPUs (AMD EPYC), summing to 26 min.", "PBEsol single point (24 atoms, 32 k-points, spin-polarised): 14 s on 4 vCPUs (AMD EPYC).", "PBEsol single point (24 atoms, 150 k-points, spin-polarised): 16 s on 16 vCPUs (AMD EPYC).", "PBEsol relaxation (24 atoms, 32 k-points, spin-polarised, 10 steps): 20 s on 16 vCPUs (AMD EPYC).", "PBEsol single point with band energies, 2 runs (24 atoms, 150 k-points, spin-polarised): 18 s (bands at 40 k-points) and 25 s (bands at 155 k-points) on 16 vCPUs (AMD EPYC).", "PBEsol DFPT permittivity and Born charges with their ground state (24 atoms, 36 k-points, further k-points of its own for the field's response, spin-polarised): 36 s on 16 vCPUs (AMD EPYC).", "phono3py and FourPhonon, phonon Boltzmann transport with three-phonon scattering and randomly sampled four-phonon processes, after a fit of force constants to given forces (12 atoms, 637 three-phonon q-points): 5.7 min on 16 vCPUs (AMD EPYC).", "Together these used 9.0 vCPU-hours."]}}